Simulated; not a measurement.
{"formula": "BaBe2Cl6", "space_group": "C2/c", "property": "relaxed structure and formation energy", "method": {"name": "r²SCAN+rVV10", "program": "dft"}, "notes": ["A learned potential took the relaxation's first steps, and DFT finished it. No distortion of lower symmetry was looked for, except any that an order of spins or orbitals brings, so the crystal may be unstable against one.", "The hull is built from a list of measured and predicted phases of these elements, in the same method. Most of those were relaxed by a learned potential and then loosely by DFT, which in a few left the potential's cell as it was.", "A label such as Cl1 counts that element's sites, in the structure's order.", "The formation energy is relative to bcc Ba, hcp Be and Cl₂ molecules.", "Our list of phases has no other structure of this formula, so none was compared.", "The gap of a halide in r²SCAN+rVV10 is typically 25 to 35% too narrow, by our tests."], "values": {"formation_energy_eV_per_atom": -2.089, "energy_above_hull_meV_per_atom": 68, "cohesive_energy_eV_per_atom": 4.07, "band_gap_eV": 5.34, "gap_is_direct": false, "least_direct_gap_eV": 5.41, "density_g_per_cm3": 2.69, "volume_Å3_per_atom": 25.25, "magnetic_order": "none", "dimensions_of_bonding": 3, "is_polar": false, "nearest_neighbours_Å": {"Be–Cl": 1.97, "Ba–Cl": 3.0}, "neighbours": {"Ba": "8 Cl at 3.00 to 3.54 Å", "Be": "4 Cl (1 at 1.97, 2 at 2.04 and 1 at 2.06 Å) [BeCl₄ tetrahedron, angles 106 to 114°]", "Cl1": "1 Be at 2.06 Å and 3 Ba (1 at 3.18, 1 at 3.31 and 1 at 3.54 Å)", "Cl2": "1 Be at 1.97 Å and 1 Ba at 3.00 Å", "Cl3": "2 Be at 2.04 Å (114° apart)"}, "shortest_distances_of_other_pairs_Å": {"Be–Be": 3.41}, "lowest_mixture_of_other_formulas": [{"formula": "BaBeCl4", "space_group": "P2_1/c", "share_of_atoms": 0.667, "formation_energy_eV_per_atom": -2.382, "structure_is_by_analogy": true}, {"formula": "BeCl2", "space_group": "I4_1/acd", "share_of_atoms": 0.333, "formation_energy_eV_per_atom": -1.707, "structure_is_from": "the Materials Project"}], "energy_above_that_mixture_meV_per_atom": 68}, "structure": {"cell": {"a": 12.07, "b": 13.256, "c": 5.733, "beta": 97.68}, "sites": [["Ba", "4e", 0, 0.1372, 0.25], ["Be", "8f", 0.1964, 0.4301, 0.2304], ["Cl", "8f", 0.132, 0.0814, 0.75], ["Cl", "8f", 0.1254, 0.3103, 0.0728], ["Cl", "8f", 0.1532, 0.4371, 0.5621]], "relaxed_in": "r²SCAN+rVV10", "before_relaxation": {"source": "a calculated one from the Alexandria database", "space_group": "C2/c", "cell": {"a": 12.629, "b": 13.372, "c": 5.934, "beta": 96.85}, "sites": [["Ba", "4e", 0, 0.1412, 0.25], ["Be", "8f", 0.2066, 0.431, 0.2606], ["Cl", "8f", 0.1287, 0.0792, 0.7214], ["Cl", "8f", 0.1394, 0.3093, 0.1161], ["Cl", "8f", 0.1621, 0.4414, 0.5819]]}}, "notes_on_the_results": {"notes": ["Through its 8 Cl, Ba shares faces with 2 Ba, edges with 2 Ba, and corners with 8 Be. Through its 4 Cl, Be shares corners with 4 Ba and 2 Be (Be–Cl–Be 114°).", "No moments survive from a start with parallel spins.", "The band gap is indirect, from Γ to a point near k = (0.05, 0, −0.26). At their nearest, the two edges' k-points lie 0.28 Å⁻¹ apart. The least direct gap lies at a point near k = (0.06, 0.02, 0.15). Here k is in the reciprocal axes of the conventional cell."], "on_the_method": {"known_error": "On compounds with a large volume per atom in our tests, it missed measured formation enthalpies by 0.06 eV per atom and volumes by 1.7% on average. Its competing phases and elements may have used any of our builds. Put on one zero, their energies agreed within 0.13 meV per atom in nine of ten, but about one magnetic run in fifty ended in another state."}}, "run_times": {"relaxation_and_ground_state": ["The learned potential PET-MAD, first guess at the structure, which DFT may not use (18 atoms): 13 s on 4 vCPUs (AMD EPYC).", "r²SCAN+rVV10 single point, 2 runs (18 atoms): 11 s (24 k-points, spin-polarised) and 11 s (90 k-points) on 16 vCPUs (Intel Xeon).", "r²SCAN+rVV10 relaxation (18 atoms, 24 k-points, 7 steps): 18 s on 16 vCPUs (Intel Xeon).", "r²SCAN+rVV10 single point with band energies, 3 runs (18 atoms, 24 k-points): from 9 s (bands at 25 k-points) to 22 s (bands at 79 k-points) on 16 vCPUs (Intel Xeon), summing to 40 s.", "Together these used 22 vCPU-minutes."]}}